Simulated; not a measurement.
{"material": "P-3m1 Sc₂C(0001) on P4₂/mnm TaO₂(100)", "family": "joints between two conductors", "design": {"substrate": "TaO2", "film": "Sc2C", "fit": 1}, "method": "One abrupt interface between two stoichiometric slabs in vacuum, at 0 K, with the film strained to the substrate. Indices are on the axes of each space group's standard setting. Each crystal was relaxed beforehand in r²SCAN+rVV10 in VASP. The learned potential PET-MAD ranked its faces and endings, and with D3 chose the arrangement, and but for magnetic metals and some other magnets set the film's thinning and inner displacements and each slab's far face, which DFT holds as they are. r²SCAN+rVV10 in our DFT code (PAW, 480 eV, dipole correction) relaxed up to 6 Å on each side of the interface, and the same atoms of each slab alone, for up to three pairs of endings. The values are those of the pair with the highest work of separation less the cost of its two cuts, which is the potential's less what the bare slabs gain in DFT.", "check_against_measurements": {"summary": "The works were compared with published values for 30 pairs. The 6 pairs of solid elements, whose values rest on estimated surface energies, were 0.27 J/m² off (root mean square), but the 24 of a metal on a carbide, nitride or boride, mostly measured as liquid drops and then raised by 28% (the median by which the solid metals' calculated surface energies exceed their liquids' measured surface tensions), were 1.3 J/m² too high on average, and their differences hardly beat predicting none (1.15 against 1.26 J/m²). The work functions of 41 faces, nearly all of elements, were 0.31 eV off, and 0.11 eV too low on average. Works between other compounds, and the distance, are unchecked. About a fifth of the library was added after this comparison: most of its magnets, ordered alloys and semimetals, every crystal of over 24 atoms, and those with Pr, Nd or a noble gas.", "properties": {"work of separation": {"bar": "missed, with an error in a change of 1.18 J/m², against a bar of 0.45 and 1.44 for predicting no change", "least_change_taken_as_resolved": "1.45 J/m²"}, "contact potential": {"bar": "missed, with an error in a change of 0.41 eV, against a bar of 0.30 and 0.82 for predicting no change", "least_change_taken_as_resolved": "0.45 eV"}}}, "warnings": ["Nothing tests how far the two crystals would react in time, or whether this interface could be grown. Other faces, endings or oxygen contents can give very different values."], "caution": "Some of these results are doubtful; see the notes after them.", "substrate": {"formula": "TaO2", "space_group": "P4_2/mnm", "lattice_lengths_A": [4.948, 4.948, 2.853], "face": "(100)", "cells_in_the_ending": 1, "outer_planes_before_relaxing": "O, Ta at 1.1 Å, O at 2.1 Å, O at 2.5 Å", "on_the_relaxed_bare_face": "each element's outermost atom lies at a depth of 0.0 Å for O and 1.0 Å for Ta", "bare_work_function_eV": 4.34}, "film": {"formula": "Sc2C", "space_group": "P-3m1", "lattice_lengths_A": [3.322, 3.322, 5.645], "face": "(0001)", "cells_in_the_ending": 1, "outer_planes_before_relaxing": "Sc, C at 1.2 Å, Sc at 2.5 Å", "on_the_relaxed_bare_face": "each element's outermost atom lies at a depth of 0.0 Å for Sc and 1.1 Å for C", "note": "The lattice lengths are the unstrained crystal's, and the bare levels the strained film's.", "bare_work_function_eV": 4.27}, "fit": "3 cells of Sc₂C(0001) on 2 of TaO₂(100), with [01-10] along [001], in 28.2 Å² and 57 atoms; the film is strained by −0.7% and −0.8% in the plane and +0.4% along its normal", "values": {"work_of_separation_J_per_m2": 3.04, "shortest_distance_across_A": 2.11, "contact_potential_eV": -0.06}, "standard_errors": {}, "definitions": {"work_of_separation_J_per_m2": "The energy to part the interface into two relaxed slabs, with the film still strained.", "shortest_distance_across_A": "The shortest distance between an atom of the substrate and one of the film.", "contact_potential_eV": "The film's work function less the substrate's, on the bare faces that join."}, "search": ["the learned potential PET-MAD, with D3's dispersion, relaxed 32 placings, and has a work of separation of 2.53 J/m² for this one", "TaO₂ ends, before relaxing and in one cell of its face, in O, Ta at 1.1 Å, O at 2.1 Å, O at 2.5 Å", "Sc₂C ends, before relaxing and in one cell of its face, in Sc, C at 1.2 Å, Sc at 2.5 Å"], "other_endings": [], "bonding": "shortest distance across 2.11 Å (Sc–O, the film's atom first); contacts within 1.17 times their covalent radii and 0.7 Å of both atoms' shortest: Sc–O 21.2 per nm² at 2.11–2.52 Å", "structure": {"cell_A": [[-5.707, 0.0, 0.0], [-2.853, -4.948, 0.0], [0.0, 0.0, 40.32]], "symbols": "O Ta O O Ta O O Ta O O Ta O O Ta O O Ta O O Ta O O Ta O O Ta O O Ta O Sc C Sc Sc C Sc Sc C Sc Sc C Sc Sc C Sc Sc C Sc Sc C Sc Sc C Sc Sc C Sc", "substrate_atoms": 30, "positions_from_the_learned_potential_A": [[-4.28, -4.56, 6.58], [-2.85, -0.05, 7.81], [-4.28, -1.33, 8.5], [-5.71, -3.67, 9.16], [-4.28, -2.49, 10.19], [-5.71, -1.33, 11.16], [-4.28, -3.85, 11.61], [-2.85, 0.0, 12.65], [-4.29, -1.09, 13.71], [-5.69, -3.53, 14.11], [-4.2, -2.47, 15.17], [-5.76, -1.44, 16.13], [-4.3, -3.68, 16.77], [-3.05, -0.03, 17.77], [-3.32, -1.59, 18.95], [-7.13, -4.56, 6.58], [-5.7, -0.05, 7.81], [-1.42, -1.33, 8.5], [-2.86, -3.67, 9.16], [-7.13, -2.49, 10.19], [-2.86, -1.33, 11.16], [-7.14, -3.85, 11.61], [0.0, 0.0, 12.65], [-1.41, -1.13, 13.63], [-2.91, -3.6, 14.08], [-1.56, -2.46, 15.09], [-2.82, -1.29, 16.16], [-7.12, -3.82, 16.51], [-5.69, -0.01, 17.36], [-0.84, -0.18, 19.07], [-1.58, -1.83, 33.74], [-3.49, -1.83, 32.57], [-2.53, -0.17, 31.3], [-1.6, -1.82, 28.27], [-3.5, -1.82, 27.03], [-2.55, -0.16, 25.79], [-3.52, -1.82, 22.76], [-5.42, -1.84, 21.54], [-4.53, -0.22, 20.29], [-4.44, -0.18, 33.74], [-0.63, -0.18, 32.57], [-2.53, -3.47, 31.3], [-4.46, -0.17, 28.27], [-0.65, -0.17, 27.03], [-2.55, -3.46, 25.79], [-0.66, -0.18, 22.76], [-2.55, -0.17, 21.59], [-4.4, -3.43, 20.29], [-4.44, -3.47, 33.74], [-6.34, -3.47, 32.57], [-5.39, -1.82, 31.3], [-4.46, -3.46, 28.27], [-6.36, -3.46, 27.03], [-5.41, -1.81, 25.79], [-6.37, -3.48, 22.73], [-2.57, -3.47, 21.55], [-1.64, -1.81, 20.26]], "relaxed_positions_A": [[-4.28, -4.56, 6.58], [-2.85, -0.05, 7.81], [-4.28, -1.33, 8.5], [-5.71, -3.67, 9.16], [-4.28, -2.49, 10.19], [-5.71, -1.33, 11.16], [-4.28, -3.85, 11.61], [-2.85, 0.0, 12.65], [-4.25, -1.0, 13.78], [-5.64, -3.51, 14.07], [-4.23, -2.49, 15.19], [-5.84, -1.27, 16.04], [-4.64, -3.5, 16.95], [-3.06, -0.01, 17.66], [-3.6, -1.49, 18.97], [-7.13, -4.56, 6.58], [-5.7, -0.05, 7.81], [-1.42, -1.33, 8.5], [-2.86, -3.67, 9.16], [-7.13, -2.49, 10.19], [-2.86, -1.33, 11.16], [-7.14, -3.85, 11.61], [0.0, 0.0, 12.65], [-1.45, -1.16, 13.59], [-2.98, -3.57, 13.96], [-1.62, -2.49, 15.09], [-2.73, -1.37, 16.34], [-6.95, -4.02, 16.3], [-5.84, 0.35, 17.0], [-1.14, -0.05, 18.78], [-1.78, -1.66, 33.62], [-3.69, -1.66, 32.44], [-2.73, -0.0, 31.17], [-1.8, -1.65, 28.14], [-3.7, -1.64, 26.9], [-2.75, 0.01, 25.66], [-3.73, -1.62, 22.63], [-5.62, -1.64, 21.39], [-4.72, -0.03, 20.13], [-4.64, -0.01, 33.62], [-0.83, -0.01, 32.44], [-2.73, -3.3, 31.17], [-4.66, 0.0, 28.14], [-0.85, 0.0, 26.9], [-2.75, -3.29, 25.66], [-0.88, 0.03, 22.62], [-2.77, 0.02, 21.46], [-4.58, -3.2, 20.07], [-4.64, -3.3, 33.62], [-6.54, -3.3, 32.44], [-5.59, -1.65, 31.17], [-4.66, -3.29, 28.14], [-6.56, -3.29, 26.9], [-5.61, -1.64, 25.66], [-6.57, -3.29, 22.57], [-2.79, -3.29, 21.4], [-1.86, -1.57, 20.16]], "largest_force_eV_per_A": 0.066}, "notes_on_the_results": {"warnings": ["The joined cell has rearranged, moving an atom of Sc in Sc₂C by 2.0 Å, and another search could end elsewhere.", "The crystals have begun to react or mix, and the values include that. These atoms have lost at least half of their shortest bonds to their own crystal, and are bonded to the other: 1 O of TaO₂ (from Ta to Sc).", "Alone, the slab of Sc₂C has rearranged, moving an atom of Sc by 1.9 Å, much as in the joined cell. Its bare levels are that slab's, and the work is measured against it."]}, "run_times": ["structure search with the learned potential PET-MAD and D3 (57 atoms): 143 s on 16 vCPUs (AMD EPYC).", "r²SCAN+rVV10 relaxation of a slab in our DFT code, 2 runs (30 to 57 atoms): 89 to 492 s each on 16 vCPUs (AMD EPYC).", "r²SCAN+rVV10 single point of a slab in our DFT code, 2 runs (30 to 57 atoms): 49 to 201 s each on 16 vCPUs (AMD EPYC).", "r²SCAN+rVV10 relaxation of a slab in our DFT code (27 atoms): 84 s on 16 vCPUs (AMD EPYC).", "r²SCAN+rVV10 single point of a slab in our DFT code (27 atoms): 116 s on 16 vCPUs (AMD EPYC)."]}